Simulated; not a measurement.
{"formula": "LaAu2", "space_group": "I4_1/amd", "property": "Mössbauer parameters", "of": {"nucleus": "197Au"}, "method": {"name": "r²SCAN", "program": "dft", "known_error": "Those of linear gold(I) were 11 to 38% too small, and those of square-planar gold(III) up to 1.9 mm/s off, most of all where the measured one is near zero."}, "notes": ["Spin–orbit coupling is left out, which can move the gradients at and beside Au. In our tests it moved some heavy elements' by next to nothing, and Bi's in Bi₂Se₃ by over half.", "Where the asymmetry is near 1, the signs and Vzz's axis say little.", "The line was fitted to shifts from −1.47 to +2.45 mm/s, so one outside that range may be further off."], "caution": "The crystal's structure or ground state is in some doubt; see the notes after the results.", "values": {"sites": {"Au": {"isomer_shift_mm_per_s": null, "quadrupole_splitting_mm_per_s": 3.76, "Vzz_1e21_V_per_m2": 30.8, "asymmetry": 0.99}}}, "structure": {"origin_choice": 2, "cell": {"a": 4.092, "c": 18.116}, "sites": [["La", "4a", 0, 0.75, 0.125], ["Au", "8e", 0, 0.25, 0.2992]], "relaxed_in": "r²SCAN", "starting_structure": "a calculated one from the Alexandria database"}, "ground_state": {"method": "r²SCAN", "program": "dft", "energy_above_hull_meV_per_atom": 43, "magnetic_order": "none"}, "notes_on_the_results": {"notes": ["The parameters are for atoms at rest. Velocities are for the γ ray of 77.3 keV. The splitting has the sign of eQVzz, for the ground level's tabulated quadrupole moment Q of +547 mb (Stone, IAEA, INDC(NDS)-0833, 2021).", "At Au the isomer shift comes out as +5.24 mm/s.", "At Au the asymmetry is so near 1 that the quadrupole splitting and Vzz have no sign.", "By Löwdin's projections in the DFT code, Au's d orbitals hold 9.65 electrons, and dxy + dx²−y² − (dxz + dyz)/2 − dz² is 0.00, with z along the axis of Vzz. These counts move charge from anions to cations, so they compare only between sites with like neighbours, and to about 0.03 electron. A positive imbalance makes Vzz more positive, but uneven p orbitals, which aren't counted, often outweigh it.", "The isomer shift is against a source in Pt, from the density at the nucleus by a straight line that is fitted to the measured shifts of 12 sites. It misses those by nearly a fifth of their range, so the shift isn't given as a value.", "The remaining notes are on the crystal's structure and ground state.", "The crystal lies 43 meV per atom above another structure of this formula, one built by analogy with a form of LaCu₂, in space group P6/mmm.", "Another structure of this formula, one from the Materials Project in space group Imma, lies 41 meV per atom below the crystal."]}, "run_times": {"this_property": ["r²SCAN single point with electric field gradients (6 atoms, 2,700 k-points): 98 s on 4 vCPUs (Intel Xeon).", "r²SCAN single point with electric field gradients on a coarser k-mesh as a check (6 atoms, 1,600 k-points): 57 s on 4 vCPUs (Intel Xeon).", "r²SCAN single point (6 atoms, 576 k-points): 22 s on 4 vCPUs (Intel Xeon).", "Together these used 12 vCPU-minutes."]}}